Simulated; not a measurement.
{"formula": "Cs3CaCe3S8", "space_group": "R-3m", "property": "altermagnetism and spin splitting", "method": {"name": "r²SCAN+rVV10", "program": "dft", "known_error": "Its classing of a given order agreed with a second analysis for all 137 antiferromagnets in our tests, so it is as sure as the calculated order and structure."}, "notes": ["The remaining notes are on the crystal's structure and ground state.", "r²SCAN leaves the 4f electron of trivalent Ce at the Fermi level, which can make an insulator a metal. A partly filled 4f shell has several states in r²SCAN, and a calculation can end in one that is up to 0.1 eV per atom above the lowest.", "r²SCAN+rVV10 can give a metal moments that are too large, or that the real one lacks, and can choose the wrong order."], "caution": "The crystal's structure or ground state is in some doubt; see the notes after the results.", "values": {"is_altermagnet": false, "largest_spin_moment_within_a_sphere_μB": 0.39}, "structure": {"cell": {"a": 8.242, "c": 24.191}, "sites": [["Cs", "9d", 0.5, 0, 0.5], ["Ca", "3a", 0, 0, 0], ["Ce", "9e", 0.5, 0, 0], ["S", "6c", 0, 0, 0.2717], ["S", "18h", 0.1617, 0.8383, 0.6067]], "relaxed_in": "r²SCAN+rVV10", "starting_structure": "a calculated one from the Alexandria database"}, "ground_state": {"method": "r²SCAN+rVV10", "program": "dft", "energy_above_hull_meV_per_atom": 35, "magnetic_order": "antiferromagnetic", "kind_of_order_is_decided_in_this_method": false}, "notes_on_the_results": {"notes": ["In the calculated order, spins are parallel out to 8.24 Å, and opposed in all of the Ce–Ce pairs at 8.41 Å and in all at 9.36 Å. The real crystal's pattern can be another.", "It isn't an altermagnet, since a translation takes one spin's atoms to the other's, which makes the two spins' bands the same at every k-point. None of the orders that were searched is one.", "The remaining notes are on the crystal's structure and ground state.", "The magnetic order is undecided, since the lowest states are too close to rank with confidence.", "The ground state's Fermi level lies less than 0.1 eV above a gap of about 1.1 eV, with 2 electrons between them for every 30 atoms, and less than 0.1 eV below a gap of about 0.4 eV, with 4 holes between them for every 30 atoms."]}}